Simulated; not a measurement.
{"property": "adsorption energy", "adsorbate": "EtNH2", "adsorbate_name": "ethylamine", "adsorbate_formula": "C2H7N", "surface": "α-quartz SiO₂(0001) with 9.7 geminal silanols per nm²", "series": ["Adsorption of ammonia and the primary amines, RNH2, on α-quartz SiO₂(0001) with 9.7 geminal silanols per nm², changing the group R", "Adsorption of ethyl compounds, EtX, on α-quartz SiO₂(0001) with 9.7 geminal silanols per nm², changing the head group X", "Adsorption of EtNH2 on hydroxylated SiO₂, changing its form and face"], "definition": "The energy of the slab with one adsorbate, less those of the relaxed clean slab and the free adsorbate, so that a negative one means binding. It has no zero-point, thermal or spin–orbit term.", "method": "Plane-wave PAW DFT, with a dipole correction and Gaussian smearing of 0.01 eV, extrapolated to none. r²SCAN+rVV10 relaxed the slabs at a cutoff of 570 eV with the Γ point. rev-vdW-DF2, RPBE-D3, HSE06-D3 and ωB97M-V are self-consistent single points on those structures, at 510 eV (570 for ωB97M-V). D3 is the dftd3 library's, with zero damping for RPBE and Becke–Johnson damping for HSE06. The free adsorbate is in a box, at Γ, relaxed from a conformer that the learned potential OrbMol chose. The DFT code's cutoffs are the middle of a smooth edge, and its single points have its search for lower electronic states. The slab's runs have no spin, and that with the adsorbate was tested for a magnetic state.", "slab": "The slab was cut from the bulk crystal, with five planes of Si. Its lowest layers are held at the bulk's places, and their cut bonds are capped with OH. Its top was annealed with the learned potential PET-MAD-S 1.6, and r²SCAN+rVV10 then chose among several forms. Its cell has 35 Si, 84 O and 28 H, and one adsorbate on one side, which is 0.70 per nm².", "search": "The learned potential PET-MAD with D3 proposed poses from 80 starts and 48 further moves. DFT took a few steps in 10 trials, and went on to relax 4. The search was for the whole molecule, and didn't look for its reactions, whose products may lie much lower. Starts were put in contact, so a barrier may lie between the gas and a structure here.", "known_errors": "Against 14 measured energies of small molecules on hydroxylated silica, r²SCAN+rVV10 failed our check. It missed them by 0.51 eV on average (95% of their mean), mostly binding too strongly, and changes between like cases by 0.30 eV (326%). The other methods' errors in the energies were 83% in rev-vdW-DF2, 78% in RPBE-D3, 101% in HSE06-D3 and 93% in ωB97M-V. All but one of those cases set a powder against the best site of a small patch of glass, which has deep hollows and strained Si. They leave out additions across a Si–O bond, by a rule made after the first results. On quartz, the one crystal, r²SCAN+rVV10's error was 5%. In 76 adsorptions of molecules on silicon and, less often, its oxide and nitride, mostly weak ones, the mean differences from our values corrected to CCSD(T) were 8% (0.05 eV) for r²SCAN+rVV10, 10% for rev-vdW-DF2, 12% for ωB97M-V, 15% for RPBE-D3 and 17% for HSE06-D3. In 70 random cases, two searches that were at least as thorough as this one differed by over 0.05 eV in five (by up to 1.2 eV, or about 50%), and in a sixth only one of them found a minimum with the molecule whole. So a lower structure is missed in a few per cent or more. In 25 cases, 1.3 to 2 times the area moved the energy by 0.02 eV on average (1%), and 0.19 at most. In 27 cases on nine crystalline faces, a slab half as thick again moved it by 0.01 eV on average (1%) and 0.08 at most, but on rutile TiO₂(110) the thickness moved it by up to 0.3 eV (12%).", "adsorption_energy_eV": {"r²SCAN+rVV10": -0.8, "rev-vdW-DF2": -0.77, "RPBE-D3": -0.7, "HSE06-D3": -0.78, "ωB97M-V": -0.68}, "agreement": "The 5 functionals agree on the sign. They span 0.12 eV, or 15% of r²SCAN+rVV10's value.", "log10_of_the_desorption_rate_per_s": {"about": "Only an estimate, which takes the binding energy for the barrier. Its prefactor of 1e16 per second is assumed, and could be off by two or three powers of ten. Each 0.1 eV of error in the energy is about another, and r²SCAN+rVV10 mostly binds too strongly, so the true rate is probably higher, and may lie outside the range. A reaction may come first.", "150 °C": {"r²SCAN+rVV10": 6, "range_over_the_functionals": [6, 8]}, "300 °C": {"r²SCAN+rVV10": 9, "range_over_the_functionals": [9, 10]}}, "in_r²SCAN+rVV10": {"geometry": {"about": "A bond here is a distance within 0.4 Å of the sum of two covalent radii, or 0.3 Å with H.", "binding": "No atom of it is within bonding distance of the surface. It donates 1 hydrogen bond and accepts 1 hydrogen bond.", "hydrogen_bonds_ang": [{"surface O–H···N": 1.49}, {"adsorbate N–H···O": 2.02}], "height_of_its_lowest_N_over_the_outermost_O_ang": 2.04, "its_most_changed_bonds_free_and_adsorbed_ang": {"C–N": [[1.464, 1.475]]}, "largest_move_in_the_slab_but_for_H_ang": {"O": 0.36}, "shortest_distance_to_its_periodic_images_ang": 9.16}, "parts_of_the_energy_eV": {"straining_the_slab": 0.52, "straining_the_adsorbate": 0.01, "joining_the_two_in_those_shapes": -1.33}, "rVV10's_term_within_the_whole_eV": -0.19, "bader_charges_e": {"net_on_the_adsorbate's_atoms": 0.12, "at_its_closest_bonds_before_and_after": {"surface H (which had bonds to 1 O)": [0.64, 0.63], "adsorbate N (which had bonds to 1 C and 2 H)": [-1.04, -1.09], "adsorbate H (which had bonds to 1 N)": [0.34, 0.43], "surface O (which had bonds to 1 H and 1 Si)": [-1.5, -1.51]}}, "dipole_of_the_free_adsorbate_debye": 1.26, "shift_of_the_vacuum_level_on_adsorption_eV": -0.63, "other_relaxed_structures": [{"binding": "No atom of it is within bonding distance of the surface. It donates 1 hydrogen bond and accepts 1 hydrogen bond.", "energy_from_the_same_zero_eV": -0.77}, {"binding": "No atom of it is within bonding distance of the surface. It accepts 1 hydrogen bond.", "energy_from_the_same_zero_eV": -0.72}], "structure": {"about": "In Å, from the slab's nearest atom, with z along the outward normal.", "cell_ang": [[12.878, 0.0, 0.0], [-6.439, 11.153, 0.0], [0.0, 0.0, 30.0]], "adsorbate": ["C 0.60 -2.27 1.92", "C -0.68 -2.02 1.14", "N -0.93 -0.57 1.01", "H 0.51 -1.91 2.95", "H 0.82 -3.34 1.96", "H 1.44 -1.77 1.45", "H -0.59 -2.42 0.13", "H -1.53 -2.53 1.62", "H -0.93 -0.13 1.92", "H -1.83 -0.41 0.57"], "nearest_atoms_of_the_slab": ["H 0.00 0.00 0.00", "O -2.96 -0.31 -1.11", "H -3.32 -1.22 -1.14", "H 1.62 -2.77 -1.07", "O 0.62 0.37 -0.79", "O -1.22 -2.90 -2.38", "H 0.27 -4.70 -0.96", "O 2.04 -1.90 -1.20", "O 1.23 -4.50 -0.92", "O -3.43 -2.97 -0.93", "Si -2.46 -3.83 -1.93", "O -1.71 -5.07 -1.20", "Si -3.46 0.98 -1.92", "Si 1.32 -0.60 -1.87", "H 3.97 -1.54 -0.93", "O 0.31 -0.94 -3.10", "H 0.79 1.99 -0.98", "O -2.14 1.79 -2.39", "O -4.34 1.98 -0.97", "Si -0.73 -2.04 -3.66"]}}, "orbital_levels_from_the_vacuum_eV": {"about": "A thin slab's edges differ from a thick crystal's, and may be those of either face. An empty level within 1.2 eV of the vacuum is left out.", "r²SCAN+rVV10": {"clean_slab_over_the_whole_zone": {"highest_filled": -8.37, "lowest_empty": -1.91}, "free_adsorbate": {"highest_filled": -5.68}, "with_the_adsorbate_on_the_mesh": {"highest_filled": -6.85, "lowest_empty": -1.28, "shares_of_those_on_the_adsorbate": [0.69, 0.02]}}, "HSE06": {"clean_slab_over_the_whole_zone": {"highest_filled": -9.29, "lowest_empty": -1.64}, "free_adsorbate": {"highest_filled": -6.49}, "with_the_adsorbate_on_the_mesh": {"highest_filled": -7.61, "shares_of_those_on_the_adsorbate": [0.7]}}}, "runs_below": "They are those on the slab with its adsorbate, and any that ran out of memory. The references' had like inputs, and are left out with their warnings. The first steps were stopped after six on purpose, which the DFT code can call a failure.", "run_times": ["search for poses with the learned potential PET-MAD-S 1.6.0 and D3 (157 atoms): 2,230 s on 16 vCPUs (AMD EPYC).", "r²SCAN+rVV10 first steps from several poses in the DFT code, 3 runs (157 atoms): 161 to 527 s each on 8 vCPUs (AMD EPYC, Intel Xeon).", "r²SCAN+rVV10 relaxation, 4 runs (157 atoms): 119 to 247 s each on 8 vCPUs (AMD EPYC, Intel Xeon).", "r²SCAN+rVV10 single point, 3 runs (157 atoms): 159 to 285 s each on 8 vCPUs (AMD EPYC, Intel Xeon).", "rev-vdW-DF2 and RPBE single points (157 atoms): 146 s on 8 vCPUs (Intel Xeon).", "HSE06 single point (157 atoms): 261 s on 8 vCPUs (AMD EPYC).", "run in the DFT code that needed more memory: 343 s on 8 vCPUs (AMD EPYC).", "ωB97M-V single point (157 atoms): 556 s on 16 vCPUs (Intel Xeon)."]}